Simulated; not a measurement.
{"formula": "Y2CuZn3", "space_group": "Pmm2", "property": "orbital make-up of the electronic states", "method": {"name": "r²SCAN, with Löwdin's projections of the states", "program": "our DFT code", "known_error": "In our tests on 61 crystals, our DFT code and VASP agreed within 0.05 eV on a centre and 1 point on a share nine times in ten, but another choice of orbitals often changes a share by 10 to 60% of itself, and typically moves a centre by 0.1 eV, or by 0.3 for an early metal's d and 0.7 for a metal's p."}, "notes": ["Our DFT code projects the states on free atoms' orbitals, made orthogonal by Löwdin's method, and our own script averages over energy, so counts and shares are approximate.", "A shell's centre is the mean energy of the middle 80% of its filled states, over all its element's atoms, and its marks are the means around their 10% and 90% points. Its count includes its share of the bonds, so a formally empty shell has one too.", "In our tests against measurement (in arXiv:1505.05245 and arXiv:2007.11150), r²SCAN put the d states of Zn and Cd 1.6 to 3.2 eV too high.", "Energies are from the Fermi level, and states are counted down to −12 eV, or −17 for Y 4d and Zn 3d. A shell may have gaps between its marks, so its centre is a mean and needn't be a level. Weight in a distant band can pull a mark far out, and the centre too.", "Densities of states are of both spins, and are converged to about 5%, except beside narrow peaks and in dips. Those at the Fermi level are averaged over about 0.1 eV, so beside a steep edge they take in its tail.", "The rest of the states lies in shells that aren't named, such as most elements' outer s, or in no orbital, as between the atoms. Most metals' empty p shells aren't projected on, so their neighbours' counts and shares take in part of that weight.", "The d shell of Y is wide enough to take in part of the neighbours' states, so its weight in the filled states and at the Fermi level can be too high."], "structure": {"cell": {"a": 3.543, "b": 4.36, "c": 7.585}, "sites": [["Y", "1a", 0, 0, 0], ["Y", "1b", 0, 0.5, 0.4837], ["Cu", "1c", 0.5, 0, 0.3256], ["Zn", "1c", 0.5, 0, 0.6567], ["Zn", "1d", 0.5, 0.5, 0.1587], ["Zn", "1d", 0.5, 0.5, 0.8235]], "relaxed_in": "r²SCAN", "starting_structure": "a calculated one from the Alexandria database"}, "values": {"filled_shells": {"Y 4d": {"electrons_per_atom": 2.5, "centre_eV": -1.95, "lower_mark_eV": -5.4, "upper_mark_eV": -0.2}, "Cu 3d": {"electrons_per_atom": 9.7, "centre_eV": -3.1, "lower_mark_eV": -3.5, "upper_mark_eV": -2.6}, "Zn 3d": {"electrons_per_atom": 9.9, "centre_eV": -7.24, "lower_mark_eV": -7.6, "upper_mark_eV": -6.9}}, "states_at_the_fermi_level_per_eV_per_atom": 0.72, "mean_states_per_eV_per_atom_in_ranges_from_the_fermi_level": {"−1.5 to 0 eV": 0.57, "−0.3 to 0 eV": 0.75, "0 to 0.3 eV": 0.63, "0 to 1.5 eV": 0.55}, "shares_at_the_fermi_level_percent": {"Y 4d": 58, "Cu 3d": 2, "Zn 3d": 1, "the rest": 38}, "states_at_the_fermi_level_per_eV_per_atom_of_its_element": {"Y 4d": 1.26, "Cu 3d": 0.1, "Zn 3d": 0.012}}, "ground_state": {"method": "r²SCAN", "program": "our DFT code", "energy_above_hull_meV_per_atom": 19, "magnetic_order": "none"}, "notes_on_the_results": {"notes": ["Within 1.5 eV of the Fermi level the density of states, per eV and atom and averaged over about 0.1 eV, is highest (0.77) at −0.15 eV. It stays above half of that from −1.28 to +1.28 eV. Within 1.5 eV of the Fermi level it is lowest (0.27) at the lower end of that range."]}, "run_times": {"this_property": ["Our DFT code, r²SCAN single point with density of states (6 atoms, 400 k-points, 2,565-point k-mesh for the density of states): 25 s on 16 vCPUs (AMD EPYC)."]}}